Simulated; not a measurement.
{"formula": "FeCo4", "space_group": "R-3m", "property": "magnetic ground state among collinear orders", "method": {"name": "r²SCAN", "program": "dft", "known_error": "On metals of V to Ni other than oxides and halides in our tests, it told rightly whether a magnet has a net moment or is an antiferromagnet in 82 of 96, made strong magnets' net moments 14% too large on average, and gave moments to 13 of 22 that have no magnetic order. Its competing phases and elements may have used any of our builds. Put on one zero, their energies agreed within 0.13 meV per atom in nine of ten, but about one magnetic run in fifty ended in another state."}, "notes": ["The moments are spins alone, and a site's is that within a sphere whose radius is about 0.4 of its atom's shortest bond.", "A label such as Co1 counts that element's sites, in the structure's order.", "Moments that are too large can reverse the polarisation's sign, as they do in iron.", "r²SCAN puts the magnetic metals Cr, Fe and Co too low in energy beside many of their compounds, so one that has been made can seem unstable, most of all where that element is among its competing phases.", "In our tests r²SCAN made most magnetic metals' net moments too large, a few by over half. A weak moment can be several times too large, and even a large one may not be real."], "caution": "Some of these results are doubtful; see the notes after them.", "structure": {"cell": {"a": 3.981, "c": 12.191}, "sites": [["Fe", "3a", 0, 0, 0], ["Co", "6c", 0, 0, 0.1979], ["Co", "6c", 0, 0, 0.4003]], "relaxed_in": "r²SCAN", "starting_structure": "a calculated one from the Alexandria database"}, "values": {"magnetic_order": "ferromagnetic", "kind_of_order_is_decided_in_this_method": true, "net_moment_μB_per_formula_unit": 10.53, "magnetisation_T": 2.2, "site_moments_μB": {"Fe": 2.98, "Co1": 2.07, "Co2": 1.99}, "spin_polarisation_at_fermi_level_percent": -64, "list_of_orders": [{"order": "parallel spins", "energy_meV_per_magnetic_atom": 0}, {"order": "spins opposed in none of the Co1–Fe pairs at 2.41 Å, 1/3 of the Co1–Co1 pairs at 2.42 Å and none of the Co2–Co2 pairs at 2.43 Å", "energy_meV_per_magnetic_atom": 223}, {"order": "spins opposed in none of the Co1–Fe pairs at 2.41 Å, none of the Co1–Co1 pairs at 2.42 Å and all of the Co2–Co2 pairs at 2.43 Å", "energy_meV_per_magnetic_atom": 242}, {"order": "spins opposed in all of the Co1–Fe pairs at 2.41 Å, all of the Co1–Co1 pairs at 2.42 Å and all of the Co2–Co2 pairs at 2.43 Å", "energy_meV_per_magnetic_atom": 261}, {"order": "Co opposed to Fe (spins opposed in all of the Co1–Fe pairs at 2.41 Å, none of the Co1–Co1 pairs at 2.42 Å and none of the Co2–Co2 pairs at 2.43 Å)", "energy_meV_per_magnetic_atom": 352}]}, "measured": ["Measured on Fe0.2Co0.8 (alloy): saturation moment per atom 1.95 μB."], "ground_state": {"method": "r²SCAN", "program": "dft", "energy_above_hull_meV_per_atom": 9}, "notes_on_the_results": {"notes": ["By their coarse meshes of k-points, the list's energies can be several meV off.", "The polarisation is averaged over about 0.1 eV, and is negative since it favours the minority spin.", "This is the lowest state found from 19 collinear starts. The list's distances and energies, per Fe or Co atom, are from rougher runs with fewer k-points, on the structure relaxed from parallel spins. With the two compared states relaxed and with the full k-points, the best other state of short period (spins opposed in all of the Co1–Fe pairs at 2.41 Å, all of Co1–Co1 at 2.42 Å and all of Co2–Co2 at 2.43 Å) lies 231 meV per Fe or Co atom higher. An order that turns over less often, as with two layers up and two down, or unevenly, as with one spin in four, lies closer to parallel spins, at +201 meV per Fe or Co atom with the full k-points, but isn't counted as the best other state. The list leaves out further states, from +292 up."]}}